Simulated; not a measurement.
{"formula": "LaCrWO6", "space_group": "P-31c", "property": "Bader charges", "method": {"name": "r²SCAN+U (U = 1 eV on Cr and 3 eV on W), with Bader's analysis of the density", "program": "our DFT code", "known_error": "In our tests on over 100 crystals, our DFT code's and VASP's mean charges of an element differed by 0.01 e in the median, and by about 0.3 e at most, in perchlorates, where our DFT code's match a calculation with all the electrons."}, "notes": ["A Bader charge is not an oxidation state: in a salt it's usually smaller, and in an alloy it also counts how the atoms share the space.", "Our own script averages the atoms' charges, and gives any maximum of the density on a bond between two like atoms of a non-metal or metalloid to those atoms.", "The values leave out spin–orbit coupling.", "The remaining notes are on the crystal's structure and ground state.", "In our tests on oxides, the gap in r²SCAN with a U missed measured ones by 0.5 eV on average, and was about as often too wide as too narrow.", "With spin–orbit coupling a gap in r²SCAN+U is usually too narrow, so it needn't be nearer the real one than the gap without.", "r²SCAN+U can choose the wrong magnetic order, or give one to a crystal that really has none."], "caution": "The crystal's structure or ground state is in some doubt; see the notes after the results.", "structure": {"cell": {"a": 5.161, "c": 10.346}, "sites": [["La", "2b", 0, 0, 0], ["Cr", "2c", "1/3", "2/3", 0.25], ["W", "2d", "2/3", "1/3", 0.25], ["O", "12i", 0.0091, 0.378, 0.6458]], "relaxed_in": "r²SCAN+U (U = 1 eV on Cr and 3 eV on W)", "starting_structure": "a calculated one from the Open Quantum Materials Database"}, "values": {"mean_charges_e": {"La": 2.31, "Cr": 1.88, "W": 3.21, "O": -1.23}, "mean_basin_volumes_Å3": {"La": 19.1, "Cr": 7.7, "W": 8.5, "O": 14.0}}, "ground_state": {"method": "r²SCAN+U", "program": "our DFT code", "energy_above_hull_meV_per_atom": 23, "magnetic_order": "ferromagnetic", "kind_of_order_is_decided_in_this_method": false}, "notes_on_the_results": {"notes": ["The remaining notes are on the crystal's structure and ground state.", "The magnetic order is undecided, since the lowest states are too close to rank with confidence.", "The gap depends on the order: in r²SCAN+U and on the same k-points, another state, with opposed spins and no net moment, has a gap that is 0.09 eV wider."]}, "run_times": {"this_property": ["Our DFT code, r²SCAN+U single point with Bader charges (18 atoms, 196 k-points, spin-polarised): 17 s on 16 vCPUs (AMD EPYC)."]}}